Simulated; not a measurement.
{"formula": "IrSe2", "space_group": "Pnma", "property": "relaxed structure and ground state", "method": {"name": "PBE", "program": "dft", "in_general": "The crystal is relaxed with density functional theory in a plane-wave PAW code, using PBE, a GGA functional, with spin. DFT starts from a learned potential's guess (PET-MAD or PET-OMat) where that lies near the starting structure, and from the starting structure too where the guess goes far. A few collinear magnetic orders are tried wherever a moment survives, and the relaxation keeps the starting symmetry unless such an order lowers it. All this is at 0 K, for perfectly ordered crystals, without zero-point energy, spin–orbit coupling, a Hubbard U or long-range dispersion forces."}, "structure": {"cell": {"a": 21.239, "b": 3.8, "c": 6.014}, "sites": [["Ir", "4c", 0.0766, 0.25, 0.0695], ["Ir", "4c", 0.305, 0.25, 0.0589], ["Se", "4c", 0.122, 0.25, 0.4518], ["Se", "4c", 0.2612, 0.25, 0.6833], ["Se", "4c", 0.3616, 0.25, 0.4275], ["Se", "4c", 0.4907, 0.25, 0.7224]], "relaxed_in": "PBE", "starting_structure": "a measured one from the Crystallography Open Database", "before_relaxation": {"space_group": "Pnma", "cell": {"a": 20.94, "b": 3.74, "c": 5.93}, "sites": [["Ir", "4c", 0.076, 0.25, 0.073], ["Ir", "4c", 0.304, 0.25, 0.058], ["Se", "4c", 0.121, 0.25, 0.455], ["Se", "4c", 0.263, 0.25, 0.676], ["Se", "4c", 0.363, 0.25, 0.426], ["Se", "4c", 0.493, 0.25, 0.73]]}}, "values": {"volume_Å3_per_atom": 20.23, "density_g_per_cm3": 9.58, "formation_energy_eV_per_atom": -0.333, "band_gap_eV": 0.0, "magnetic_order": "none"}, "measured": ["Measured at an unlisted temperature: a = 20.940 Å, b = 3.740 Å and c = 5.930 Å (Wyckoff, Crystal Structures, volume 1, 1963; COD 9009096). The relaxed volume is 4.5% larger. In the measured cell, the relaxed fractional coordinates put every atom within 0.07 Å of its measured place."], "notes_on_the_results": {"notes": ["Relaxed IrSe₂: space group Pnma, 24 atoms in the primitive cell, 20.23 Å³ per atom, 9.58 g/cm³", "Neighbours: Ir1 has 6 Se at 2.46 to 2.55 Å [IrSe₆ octahedron, angles 81 to 101°]. Ir2 has 6 Se at 2.44 to 2.54 Å [IrSe₆ octahedron, angles 81 to 100°]. Se1 has 3 Ir (1 at 2.49 and 2 at 2.54 Å). Se2 has 3 Ir (1 at 2.44 and 2 at 2.48 Å) and 1 Se at 2.63 Å. Se3 has 3 Ir (2 at 2.46 and 1 at 2.52 Å) and 1 Se at 2.63 Å. Se4 has 3 Ir (1 at 2.53 and 2 at 2.55 Å). The shortest Ir–Ir distance is 3.80 Å.", "Formation energy: −0.333 eV per atom, from fcc Ir (space group Fm-3m) and trigonal Se (space group P3_121).", "Magnetism: no moments. No lower state came from starting with parallel spins.", "Band gap (PBE): none, or under 0.05 eV, as the valence and conduction bands touch or nearly do. They are at most 0.04 eV apart, and the search goes no further. The density of states at the Fermi level, averaged over about 0.1 eV, is 0.06 per eV per atom."]}, "run_times": {"this_calculation": ["PBE single point, 3 runs (24 atoms): from 40 s (70 k-points, light settings) to 70 s (128 k-points) on 4 vCPUs (AMD EPYC), summing to 3.0 min.", "PBE single point, 3 runs (24 atoms): from 11 s to 16 s (both of those: 70 k-points, spin-polarised, light settings) on 16 vCPUs, summing to 42 s.", "PBE relaxation (24 atoms, 40 k-points, 8 steps): 14 s on 16 vCPUs (AMD EPYC).", "PBE single point with band energies, 2 runs (24 atoms, 120 k-points): 13 s (bands at 18 k-points) and 35 s (bands at 114 k-points) on 16 vCPUs.", "Together these used 40 vCPU-minutes."]}}